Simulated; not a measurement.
{"formula": "Sr3CuIrO6", "space_group": "C2/c", "property": "lattice thermal conductivity", "of": {"temperature_K": 600}, "method": {"name": "the phonons' Boltzmann equation with three-phonon, four-phonon and isotope scattering but none by spins, and wave-like tunnelling between branches, on forces from r²SCAN", "program": "The DFT code, phono3py 4.13 and FourPhonon 1.3, with our own scripts for the force constants", "known_error": "In our test of r²SCAN near 300 K on 7 crystals with such strongly damped phonons, it was typically a factor of 1.4 from the measured value, and mostly too low. None of those was a metal or a magnet, or held hydrogen."}, "notes": ["Those differ slightly, which adds to the error of any difference between the runs, and can by itself fail a check.", "The conductivity is a mean over directions, for the perfect lattice as it is at 0 K, whether or not that survives to this temperature.", "The force constants were fitted to the forces in 70 randomly displaced supercells, with Born charges found by perturbation theory with PBEsol+U, on the crystal as relaxed in that, with a U of 7 eV on Cu and 2.5 eV on Ir.", "The strongest bonds set the cubic forces' share, which says little of a loosely held atom.", "The carriers' medians are weighted by the heat that each mode carries, and that of the free path needn't be the product of the other two. These medians follow whichever modes still carry the heat, so more scattering can raise them.", "Branches are counted from the lowest at each wavevector.", "The phonons' mesh has 250 wavevectors, and a listed mode's share of the heat is that of all its equivalent wavevectors together. The modes nearest Γ also stand for the longer waves that the mesh misses, so their shares, and those of the lowest frequencies, depend on the mesh.", "Tunnelling between branches is in the conductivity, and is left out of the shares of the heat and of the medians.", "The grains' walls are taken to scatter every phonon. The values by axis within one grain have the bulk crystal's tunnelling.", "An element's sites are numbered in the order in which the structure lists them.", "The heat capacity and the diffusivity too are the vibrations' alone.", "Wavevectors q are in the reciprocal axes of the conventional cell.", "The values leave out spin–orbit coupling.", "The remaining notes are on the crystal's structure and ground state.", "The magnetic orders were compared without spin–orbit coupling, which is strong on Ir, and can change which is lowest.", "r²SCAN can choose the wrong magnetic order, or give one to a crystal that really has none."], "caution": "Some of these results are doubtful; see the notes after them.", "values": {"conductivity_W_per_m_K": 2.5, "conductivity_by_axis_W_per_m_K": {"a": 2.8, "b": 2.0, "c": 2.7}, "principal_conductivities_W_per_m_K": [2.0, 2.4, 3.1], "isotopically_pure_conductivity_W_per_m_K": 2.5, "conductivity_in_100_nm_grains_W_per_m_K": 2.1, "conductivity_by_axis_within_one_100_nm_grain_W_per_m_K": {"a": 2.4, "b": 1.7, "c": 2.4}, "frequency_below_which_heat_is_carried_in_100_nm_grains_cm-1": {"50%": 67, "90%": 182}, "percent_of_heat_by_the_lowest_three_branches_in_100_nm_grains": 68, "lattice_thermal_diffusivity_mm2_per_s": 0.88, "isochoric_heat_capacity_MJ_per_m3_K": 2.85, "heat_carriers": {"median_free_path_nm": 13, "median_speed_km_per_s": 2.7, "median_lifetime_ps": 4.5, "percent_of_heat_capacity_that_carries_half_the_heat": 0.8}, "frequency_below_which_heat_is_carried_cm-1": {"50%": 62, "90%": 162}, "percent_of_heat_by_frequency_cm-1": {"0 to 50": 39, "50 to 100": 40, "100 to 150": 9, "150 to 200": 4, "200 to 250": 1, "250 to 300": 1, "300 to 350": 1, "over 350": 4}, "percent_of_heat_by_branch": {"1": 21, "2": 28, "3": 24, "4": 5, "5": 2, "6": 1, "7 to 66": 19}, "modes_that_carry_the_most_heat": [{"branch": 3, "at": "q = (1/5, 0, 0)", "equivalent_wavevectors": 2, "frequency_cm-1": 35, "speed_km_per_s": 4.8, "lifetime_ps": 16, "percent_of_heat": 3.2}, {"branch": 2, "at": "q = (1/5, 0, 0)", "equivalent_wavevectors": 2, "frequency_cm-1": 24, "speed_km_per_s": 3.5, "lifetime_ps": 28, "percent_of_heat": 3.1}, {"branch": 3, "at": "q = (0, 1/5, 0)", "equivalent_wavevectors": 2, "frequency_cm-1": 35, "speed_km_per_s": 5.0, "lifetime_ps": 12, "percent_of_heat": 2.4}, {"branch": 3, "at": "q = (1/5, 1/5, 0)", "equivalent_wavevectors": 4, "frequency_cm-1": 49, "speed_km_per_s": 4.7, "lifetime_ps": 6.9, "percent_of_heat": 2.3}, {"branch": 3, "at": "q = (0, 1/5, 1/5)", "equivalent_wavevectors": 4, "frequency_cm-1": 62, "speed_km_per_s": 4.7, "lifetime_ps": 5.3, "percent_of_heat": 2.2}, {"branch": 2, "at": "q = (1/5, 1/5, 0)", "equivalent_wavevectors": 4, "frequency_cm-1": 31, "speed_km_per_s": 3.1, "lifetime_ps": 15, "percent_of_heat": 2.2}, {"branch": 2, "at": "q = (0, 0, 1/5)", "equivalent_wavevectors": 2, "frequency_cm-1": 31, "speed_km_per_s": 3.3, "lifetime_ps": 14, "percent_of_heat": 2.1}, {"branch": 3, "at": "q = (0, 0, 1/5)", "equivalent_wavevectors": 2, "frequency_cm-1": 54, "speed_km_per_s": 5.0, "lifetime_ps": 6.3, "percent_of_heat": 2.1}], "heat_capacity_weighted_anharmonic_linewidth_percent_of_frequency": 4.2, "cubic_forces_at_classical_thermal_displacements_percent_of_harmonic": 23, "four_phonon_percent_of_heat_carrying_phonons_scattering": 7, "tunnelling_percent_of_conductivity": 20}, "structure": {"cell": {"a": 9.299, "b": 9.75, "c": 6.697, "beta": 91.29}, "sites": [["Sr", "4e", 0, 0.1033, 0.25], ["Sr", "8f", 0.1858, 0.4239, 0.3762], ["Cu", "4e", 0, 0.6875, 0.25], ["Ir", "4c", 0.25, 0.25, 0], ["O", "8f", 0.057, 0.3412, 0.0353], ["O", "8f", 0.1463, 0.0757, 0.9298], ["O", "8f", 0.2109, 0.3178, 0.7159]], "relaxed_in": "r²SCAN", "starting_structure": "a measured one from the Crystallography Open Database"}, "ground_state": {"method": "r²SCAN", "program": "dft", "energy_above_hull_meV_per_atom": 0, "magnetic_order": "antiferromagnetic"}, "notes_on_the_results": {"notes": ["The direction of the lowest principal value lies along b.", "The forces are those of the antiferromagnetic state that was calculated, at 0 K. Its spins then have less symmetry than the crystal, so the fit averages the force constants over their domains, and misses the harmonic forces by 1.0%. Heat that the spins carry is left out, and so is their scattering of phonons. That scattering would lower the lattice's part, above all where the spins are disordered. In our test at 300 K, MnF₂, MnO and MnTe, and NiO and Fe₂O₃ with a U, came out at 0.7 to 1.4 times their measured conductivities, but Cr₂O₃ at 3.4 times.", "The conductivity would be 6% higher without four-phonon scattering, and unchanged in the relaxation-time approximation.", "Our own correction for the longest sound waves, which phono3py's mesh samples poorly, gives 12% of the conductivity.", "Tunnelling isn't calculated again for the mean values without four-phonon scattering, with one isotope of each element and in grains, but is held at 0.50 W/(m K).", "By the fitted force constants, the lowest optical mode at Γ is 102 cm⁻¹, with 70% of its kinetic energy on Sr (44% on Sr1 and 26% on Sr2), 20% on Cu and 10% on O; and the lowest mode of the waves that double the cell, at q = (1/2, 1/2, 0), is 57 cm⁻¹, with 45% of its kinetic energy on Sr (40% on Sr2), 24% on Ir, 16% on Cu and 15% on O.", "At 600 K its phonons are strongly damped. Heat then also shifts their frequencies, which is left out, and can change the value by a third or more.", "A separate calculation of its harmonic spectrum, by frozen waves, found no imaginary mode at its own wavevectors.", "The remaining notes are on the crystal's structure and ground state.", "Without a U, the gap in r²SCAN of a compound with moments on an open d shell can be several times too narrow."]}, "run_times": {"this_property": ["Drawing of randomly displaced supercells: 2 s on 4 vCPUs (AMD EPYC).", "r²SCAN single point, 68 runs (spin-polarised): from 91 s (66 atoms, 18 k-points) to 10 min (110 atoms, 36 k-points) on 16 vCPUs (AMD EPYC), summing to 4.0 h.", "r²SCAN single point, 6 runs (spin-polarised): from 9.2 min (88 atoms, 18 k-points) to 21 min (110 atoms, 18 k-points) on 16 vCPUs (AMD EPYC), summing to 1.7 h.", "PBEsol+U single point, 4 runs (22 atoms, spin-polarised): from 19 s (16 k-points, light settings) to 52 s (32 k-points) on 4 vCPUs (AMD EPYC), summing to 2.3 min.", "PBEsol+U single point (22 atoms, 128 k-points, spin-polarised): 64 s on 16 vCPUs (AMD EPYC).", "PBEsol+U search for the lowest filling of the orbitals, 2 runs (22 atoms, 12 k-points, spin-polarised, light settings): 22 s to 1.7 min each on 4 vCPUs (AMD EPYC).", "PBEsol+U relaxation (22 atoms, 75 k-points, spin-polarised, 6 steps): 59 s on 16 vCPUs (AMD EPYC).", "PBEsol+U single point with band energies, 2 runs (22 atoms, 128 k-points, spin-polarised): 64 s (bands at 24 k-points) and 1.7 min (bands at 196 k-points) on 16 vCPUs (AMD EPYC).", "PBEsol+U DFPT permittivity and Born charges with their ground state (22 atoms, 128 k-points, 128-point k-mesh for the field's response in a reduced basis, spin-polarised): 8.0 min on 32 vCPUs (AMD EPYC).", "phono3py and FourPhonon, phonon Boltzmann transport with three-phonon scattering and randomly sampled four-phonon processes, after a fit of force constants to given forces (22 atoms, 250 three-phonon q-points): 4.3 min on 16 vCPUs (Intel Xeon).", "Together these used 97 vCPU-hours."]}}